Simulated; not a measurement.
{"step": "NH2* + O* → NH* + OH*", "face": "ZrSi₂(021)", "about": "Part of a network of reactions for the thermal atomic layer deposition of ZrSi2 on itself. The slab was cut from the crystal at rev-vdW-DF2's lattice (a = 3.698, b = 14.789, c = 3.674 Å), and is 8.9 Å thick, with its lowest 56% of atoms held and Si outermost. In rev-vdW-DF2 it had the lowest surface energy, by only 2.8%, of 36 endings of 9 low-index faces that aren't polar, each in its smallest cell, at chemical potentials midway between those of the film's equilibria with its two neighbouring solids. In rev-vdW-DF2's tests of this slab with Cl, CO and an adatom, a finer k-mesh than the energies' moved an energy of adsorption by up to 0.02 eV (1.3%), a wider cell (where the site was the same) by 0.03 eV (2.3%), and more held layers by 0.10 eV (7.1%), where the percentages are of those energies' mean size. By rev-vdW-DF2's static energies this ending would take up more Si even at the film's Si-poor limit, so a lone fragment here binds to a face that would probably be partly covered.", "method": "Plane-wave PAW DFT in our DFT code. rev-vdW-DF2 made the structures and vibrations, from starts that learned potentials proposed, and r²SCAN+rVV10, optB88-vdW and RPBE are single points on those structures. optB88-vdW is close kin to rev-vdW-DF2, so their agreement shows little, and RPBE has no dispersion, so it binds large fragments too weakly. A star marks what is adsorbed. Each fragment is alone in its cell on a clean face, where a film that grows is crowded and rough. Energies are electronic, with no zero-point energy unless they say so. The slab is Zr18Si36, with its lowest 30 atoms held, in a cell of 0.92 nm² by 25 Å, with a dipole correction. Its k-mesh is 2×2 shifted for structures and 3×3 for energies, which are extrapolated from a Gaussian smearing of 0.2 eV. Each energy had a search for lower electronic states. rev-vdW-DF2's also tested for a magnet, and the other methods have spin only where it found one. Wavenumbers are with the slab held still, so by the reduced mass the stretch of a bond to one of its atoms is too low, by up to about half where that atom is much the lighter. Reactants and products are each at their lowest found, and apart, from runs that aren't among those timed here. Atoms count as bonded within 1.22 times the sum of their covalent radii plus 0.1 Å, and hollows of different stacking aren't told apart.", "search": "The learned potential PET-MAD began 18 scans and 40 guesses with the bonds half made, and refined the lowest, which it also tried at 24 other places. Another learned potential climbed from 32 copies of the lowest tops. DFT tried 1 of the lowest paths, and a lower one may exist. Moves between sites and conformers are taken to be faster than the step. One calculator jumped between all these structures, which is the likely cause of any warning on its trajectory's energy.", "known_errors": ["Against 15 barriers of small molecules on Ru, Rh, Ir and NiAl, derived from measurements (three are those of functionals that match molecular beams, one of them RPBE), the mean absolute error was 0.41 eV (46% of the mean size) in rev-vdW-DF2, 0.50 (55%) in r²SCAN+rVV10, 0.35 (39%) in optB88-vdW and 0.16 (18%) in RPBE. On average rev-vdW-DF2 put the 7 from the gas 0.56 eV (77%) too low, the 5 splittings on the surface 0.29 eV (31%) too low and the 3 recombinations 0.28 eV (22%) too high. In rev-vdW-DF2, 29 differences between them of over 0.2 eV (0.87 on average) were 58% off, and 86% had the right sign. So rev-vdW-DF2 missed our pass mark (0.2 eV and 25%, with differences under 50% off and 85% right in sign). RPBE met it. Trends between faces are barely tested. No measured case had a halogen, a precursor or a large ligand, or was on Mo or a silicide.", "A random 162 steps were searched again on PET-MAD alone, about three times as hard and from another seed. In rev-vdW-DF2 its top was over 0.1 eV lower (about 14% of a typical barrier) in 24, and that much higher in 11. Only 10 of the lower ones were converged saddles that lead to the products, and those were at most 0.5 eV lower.", "As a test of the program alone, VASP made r²SCAN+rVV10 single points on the same structures for 1099 steps of smaller fragments without spin. Its barriers differed from our DFT code's by a mean 0.004 eV (0.6% of their mean size), and by at most 0.03."], "outcome": "The top is a saddle that was converged on DFT's forces, with a negative curvature along its mode. DFT relaxations from its two sides gave the structures before and after it. Those could stop at 0.05 eV/Å, so either may be a shelf and no true minimum.", "top_above_the_reactants_eV": {"rev-vdW-DF2": 0.94, "r²SCAN+rVV10": 0.95, "optB88-vdW": 1.0, "RPBE": 0.92, "range": "0.08 eV, 8% of their mean size (0.06 eV without RPBE)"}, "reaction_energy_eV": {"rev-vdW-DF2": 0.52, "r²SCAN+rVV10": 0.52, "optB88-vdW": 0.55, "RPBE": 0.54, "range": "0.03 eV, 6% of their mean size (0.03 eV without RPBE)", "signs": "agree"}, "rates": {"about": "By transition-state theory, at kT/h over the highest in free energy of the top and the two sides, with no tunnelling, diffusion or count of equivalent paths. Where two fragments meet, a constant is per site, and is to be multiplied by both coverages. The adsorbate's atoms vibrate harmonically on a rigid slab, with imaginary modes and those under 50 cm⁻¹ raised to that, which understates the entropy of what is loosely bound.", "°C": [200, 300, 400], "forward": {"rev-vdW-DF2_zero_point_change_to_the_top_eV": -0.13, "rev-vdW-DF2_prefactor_over_the_top_at_300_°C_per_s": "3.8e+12", "log10_rate_constant_per_s": {"rev-vdW-DF2": [4.0, 5.5, 6.6], "r²SCAN+rVV10": [3.9, 5.4, 6.5], "optB88-vdW": [3.4, 5.0, 6.1], "RPBE": [4.1, 5.6, 6.7], "range": [0.7, 0.6, 0.6], "range_without_RPBE": [0.6, 0.5, 0.5]}}, "backward": {"rev-vdW-DF2_zero_point_change_to_the_top_eV": -0.1, "rev-vdW-DF2_prefactor_over_the_top_at_300_°C_per_s": "3.3e+12", "log10_rate_constant_per_s": {"rev-vdW-DF2": [9.1, 9.7, 10.1], "r²SCAN+rVV10": [9.0, 9.6, 10.0], "optB88-vdW": [8.8, 9.5, 9.9], "RPBE": [9.5, 10.0, 10.4], "range": [0.7, 0.5, 0.5], "range_without_RPBE": [0.3, 0.2, 0.2]}}}, "in_rev-vdW-DF2": {"apart": {"NH2*": "N to 1 Si and 1 Zr", "O*": "O to 1 Si and 2 Zr", "NH*": "N to 1 Si and 2 Zr", "OH*": "O to 1 Si and 1 Zr"}, "along_the_path": {"before": {"eV_against_the_top_on_the_structures_mesh": -0.88, "parting_N1–H3_Å": 1.03, "forming_H3–O4_Å": 2.71, "bonded": "N to 1 Si and 1 Zr; O to 1 Si and 1 Zr"}, "top": {"eV_against_the_top_on_the_structures_mesh": 0.0, "parting_N1–H3_Å": 1.5, "forming_H3–O4_Å": 1.14, "bonded": "N to 1 Si and 1 Zr; O to 1 Si and 1 Zr"}, "after": {"eV_against_the_top_on_the_structures_mesh": -0.07, "parting_N1–H3_Å": 2.21, "forming_H3–O4_Å": 1.0, "bonded": "N to 1 Si and 1 Zr; O to 1 Si and 1 Zr"}}, "at_the_top": {"bonds_to_the_slab_Å": {"N1–Si(s)": [1.77], "N1–Zr(s)": [2.26], "O4–Si(s)": [1.73], "O4–Zr(s)": [2.26]}, "own_bonds_Å": {"N1–H2": 1.03, "H3–O4": 1.14}, "bader_charge_e": -2.13, "bader_charges_e": {"N1": -1.65, "H2": 0.37, "H3": 0.56, "O4": -1.41}, "work_function_eV": {"clean": 4.95, "with_it": 4.6}, "d_band_centre_of_the_bonded_atoms_when_clean_eV": 1.3, "largest_move_of_a_slab_atom_Å": 0.21, "wavenumbers_cm-1": "629i 241 306 356 563 579 625 840 862 1230 1399 3388", "structure_Å": "N1 0.00 0.00 0.65; H2 -0.29 -0.35 1.57; H3 0.84 1.23 0.75; O4 1.48 2.16 0.60; Zr(s) -1.51 0.39 -0.98; Si(s) 0.80 -1.09 -0.49; Zr(s) 0.50 3.40 -1.01; Si(s) 2.75 1.81 -0.53"}}, "run_times": ["a search for a fragment's poses with the learned potential PET-MAD (57 atoms): 59 s on 16 vCPUs (AMD EPYC).", "a search for a step's saddles with the learned potential PET-MAD (58 atoms): 547 s on 16 vCPUs (AMD EPYC).", "rev-vdW-DF2 search for a saddle and its ends in our DFT code, with the learned potential PET-MAD choosing the steps (58 atoms): 996 s on 16 vCPUs (Intel Xeon).", "rev-vdW-DF2 relaxation of a slab in our DFT code (54 atoms): 18 s on 16 vCPUs (AMD EPYC).", "rev-vdW-DF2 single point on a slab in our DFT code, with a search for lower electronic states, 3 runs (54 to 58 atoms): 11 to 228 s each on 16 vCPUs (AMD EPYC, Intel Xeon).", "r²SCAN+rVV10 single point on a slab in our DFT code, with a search for lower electronic states, 2 runs (54 to 58 atoms): 105 to 136 s each on 16 vCPUs (Intel Xeon).", "optB88-vdW single point on a slab in our DFT code, with a search for lower electronic states, 2 runs (54 to 58 atoms): 25 to 50 s each on 16 vCPUs (AMD EPYC, Intel Xeon).", "RPBE single point on a slab in our DFT code, with a search for lower electronic states, 2 runs (54 to 58 atoms): 16 to 50 s each on 16 vCPUs (AMD EPYC, Intel Xeon).", "searches for saddles and their ends with a learned potential, and not DFT (58 atoms): 9 s on one shared H100.", "rev-vdW-DF2 force constants of an adsorbate by finite differences in our DFT code (58 atoms): 256 s on 16 vCPUs (AMD EPYC)."]}